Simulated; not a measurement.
{"formula": "Sc2Hf3Al", "space_group": "Cmmm", "property": "Bader charges", "method": {"name": "r²SCAN, with Bader's analysis of the density", "program": "our DFT code", "known_error": "In our tests on over 100 crystals, our DFT code's and VASP's mean charges of an element differed by 0.01 e in the median, and by about 0.3 e at most, in perchlorates, where our DFT code's match a calculation with all the electrons."}, "notes": ["Sites are numbered by element in the order of the structure's list, and are given only where an element's atoms differ by 0.05 e or more.", "A Bader charge is not an oxidation state: in a salt it's usually smaller, and in an alloy it also counts how the atoms share the space.", "Our own script averages the atoms' charges, and gives any maximum of the density on a bond between two like atoms of a non-metal or metalloid to those atoms.", "Electrons between the atoms, as in an electride, count as an atom's unless the density has a maximum there.", "The values leave out spin–orbit coupling."], "values": {"mean_charges_e": {"Sc": 1.18, "Hf": -0.34, "Al": -1.34}, "charges_of_unlike_sites_e": {"Hf1": -0.12, "Hf2": -0.45}, "mean_basin_volumes_Å3": {"Sc": 13.0, "Hf": 25.5, "Al": 25.6}}, "structure": {"cell": {"a": 4.397, "b": 13.16, "c": 4.43}, "sites": [["Sc", "4i", 0, 0.3389, 0], ["Hf", "2c", 0.5, 0, 0.5], ["Hf", "4j", 0, 0.1652, 0.5], ["Al", "2a", 0, 0, 0]], "relaxed_in": "r²SCAN", "starting_structure": "a calculated one from the Alexandria database"}, "ground_state": {"method": "r²SCAN", "program": "our DFT code", "energy_above_hull_meV_per_atom": 101, "magnetic_order": "none"}, "run_times": {"this_property": ["Our DFT code, r²SCAN single point with Bader charges (6 atoms, 672 k-points): 23 s on 4 vCPUs (AMD EPYC)."]}}